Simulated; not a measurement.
{"formula": "AlVO4", "space_group": "I-4", "property": "surface energy and band edges", "of": {"face": "(1 0 0)", "termination": "half a plane of O, with O at 1.12 Å beneath it as cut"}, "method": {"name": "r²SCAN on a slab, with HSE06 for the band edges that are marked so", "program": "dft", "known_error": "In our tests on ten faces, ionisation energies were on average 0.4 eV off in HSE06 and 0.8 in r²SCAN, and up to 1.1 and 1.7 too low (MgO), and seven faces' affinities 0.3 and 0.4 eV off on average, and up to 0.9 and 1.2; the surface energy is untested."}, "notes": ["The band edges are the crystal's own, and leave out the face's states in the gap.", "The cut leaves half of one plane on each side, and a face that ends in a whole plane can have very different values.", "The cut breaks 4.5 Al–O (1.75 Å) bonds per nm², for the two new faces together.", "The slab is bare and stoichiometric. A learned potential (PET-OMat) chose its cut and starting positions, from which r²SCAN relaxed it, with its middle held. A reconstruction may have been missed.", "The remaining notes are on the crystal's structure and ground state.", "In our tests on thirteen oxides of pentavalent V, the gap in r²SCAN was from 13% narrower than the measured one to 30% wider, and more often wider."], "caution": "The crystal's structure or ground state is in some doubt; see the notes after the results.", "structure": {"cell": {"a": 5.547, "c": 7.937}, "sites": [["Al", "2a", 0, 0, 0], ["V", "2c", 0, 0.5, 0.25], ["O", "8g", 0.0438, 0.2536, 0.1267]], "relaxed_in": "r²SCAN", "starting_structure": "a calculated one from the Open Quantum Materials Database", "slab": {"atoms": 42, "thickness_A": 19.4, "surface_cell": {"a": 5.55, "b": 7.94, "gamma": 90.0}}}, "values": {"surface_energy_J_per_m2": 0.82, "ionisation_energy_eV": 8.88, "electron_affinity_eV": 5.06, "ionisation_energy_hse06_eV": 9.66, "electron_affinity_hse06_eV": 4.64, "gap_at_face_eV": 3.34, "filled_surface_states_above_valence_top_eV": 0.48, "tensile_surface_stress_averaged_over_directions_N_per_m": -0.1, "outer_atoms_move_out_from_slab_middle_A": {"O": -0.13}}, "ground_state": {"method": "r²SCAN", "program": "dft", "energy_above_hull_meV_per_atom": 40, "magnetic_order": "none"}, "notes_on_the_results": {"notes": ["The remaining notes are on the crystal's structure and ground state.", "The crystal's relaxation moved far from the starting structure.", "The crystal lies 40 meV per atom above another structure of this formula, one from the Materials Project in space group P-1."]}, "run_times": {"this_property": ["The learned potential PET-OMat, first guess at the structure, which DFT may not use (6 atoms): 14 s on 4 vCPUs (AMD EPYC).", "The learned potential PET-OMat, screening and relaxations of candidate slabs, 5 runs (at most 128 atoms): from 65 s (1 face) to 8.6 min (12 faces) on 16 vCPUs, summing to 17 min.", "r²SCAN single point, 14 runs: from 15 s (42 atoms, 12 k-points, cell with vacuum) to 7.2 min (96 atoms, 30 k-points, cell with vacuum) on 16 vCPUs, summing to 22 min.", "r²SCAN single point, 10 runs: from 9 s (12 atoms, 66 k-points) to 1.7 min (6 atoms, 1,500 k-points) on 4 vCPUs (Intel Xeon), summing to 5.7 min.", "r²SCAN relaxation in a fixed cell, 6 runs (9 k-points, cell with vacuum): from 37 s (42 atoms, 6 steps) to 2.0 min (48 atoms, 11 steps) on 16 vCPUs (Intel Xeon), summing to 7.1 min.", "r²SCAN single point with band energies, 3 runs (cell with vacuum): from 64 s (42 atoms, 12 k-points, bands at 22 k-points) to 1.9 min (42 atoms, 12 k-points, bands at 29 k-points) on 16 vCPUs (Intel Xeon), summing to 4.6 min.", "r²SCAN single point with band energies (6 atoms, 4×4×4 k-mesh, bands at 1 k-point): 7 s on 4 vCPUs (Intel Xeon).", "HSE06 single point with band energies (6 atoms, 4×4×4 k-mesh, bands at 1 k-point): 14 s on 16 vCPUs (AMD EPYC).", "HSE06 single point, 2 runs (30 atoms, 6 k-points, cell with vacuum): 84 to 91 s each on 16 vCPUs (Intel Xeon).", "Together these used 15 vCPU-hours.", "These runs were for 6 cuts of its faces together."]}}